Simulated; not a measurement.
{"formula": "Ti2NbPt", "space_group": "P4_2/mmc", "property": "magnetic ground state among collinear orders", "method": {"name": "r²SCAN", "program": "dft", "known_error": "On metals with no moment on V to Ni or in an f shell in our tests, it told rightly whether a magnet has a net moment or is an antiferromagnet in 4 of 7, gave moments to 7 of 18 that have no magnetic order, and made weak magnets' moments several times too large. Its competing phases and elements may have used any of our builds. Put on one zero, their energies agreed within 0.13 meV per atom in nine of ten, but about one magnetic run in fifty ended in another state."}, "notes": ["The moments are spins alone, and a site's is that within a sphere whose radius is about 0.4 of its atom's shortest bond.", "The values with spin–orbit coupling rest on a further run, with no atom moved and the spins started along c. All the others leave it out."], "caution": "Some of these results are doubtful; see the notes after them.", "structure": {"cell": {"a": 5.083, "c": 5.074}, "sites": [["Ti", "4j", 0.2483, 0, 0], ["Nb", "2f", 0.5, 0.5, 0.25], ["Pt", "2c", 0, 0.5, 0]], "relaxed_in": "r²SCAN", "starting_structure": "a calculated one from the Open Quantum Materials Database"}, "values": {"magnetic_order": "antiferromagnetic", "kind_of_order_is_decided_in_this_method": true, "net_moment_μB_per_formula_unit": 0.0, "site_moments_μB": {"Ti": [0.28, -0.28]}, "with_spin_orbit": {"sizes_of_spin_moments_μB": {"Ti": 0.28}}, "without_it_on_the_same_k_points": {"sizes_of_spin_moments_μB": {"Ti": 0.28}}, "list_of_orders": [{"order": "the ground state's order (spins opposed in half of the Ti–Ti pairs at 2.54 Å and all at 3.11 Å)", "energy_meV_per_magnetic_atom": -8.1}, {"order": "spins opposed in half of the Ti–Ti pairs at 2.54 Å and none at 3.11 Å", "energy_meV_per_magnetic_atom": -2.6}, {"order": "no moments", "energy_meV_per_magnetic_atom": 0}, {"order": "spins opposed in none of the Ti–Ti pairs at 2.54 Å and all at 3.11 Å", "energy_meV_per_magnetic_atom": 0.3}]}, "ground_state": {"method": "r²SCAN", "program": "dft", "energy_above_hull_meV_per_atom": 6}, "notes_on_the_results": {"notes": ["By their coarse meshes of k-points, the list's energies can be several meV off.", "The crystal lies 6 meV per atom above another structure of this formula, one from OQMD in space group Ama2.", "Spins are parallel out to 2.52 Å, and opposed in all of the Ti–Ti pairs at 2.56 Å and in all at 3.10 Å. The spins form (112) layers 1.0 Å apart, two up and two down. DFT often gives a metal weak moments that the real one lacks, so this one's may not be real.", "This is the lowest state found from ten collinear starts. The list's distances and energies, per Ti, are from rougher runs with fewer k-points, on the structure relaxed from parallel spins. With the two compared states relaxed and with the full k-points, this state lies 7.9 meV per Ti below the state without moments."]}}